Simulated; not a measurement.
{"formula": "InAl7N8", "space_group": "Cm", "property": "a dopant's or impurity's charge states, levels and formation energy", "of": {"defect": "V on In's site"}, "series": ["Guests on In's site in InAl7N8 (Cm)", "V on In's site in different crystals"], "results": {"r²SCAN": {"method": {"name": "r²SCAN supercell at one k-point, searched from several starting structures in PBEsol, corrected for its size, and set against HSE06's band edges, with the energies of the states that are stable or nearly so from a larger supercell of 128 atoms", "program": "VASP 6.6.1 for the supercells and the alignment of the band edges, and our DFT code for the host's permittivities, gap in HSE06 and competing phases, with our own scripts for the search, the relaxations and the size correction", "known_error": "As it's run here, against 45 measured levels of 3d metals on a site (19 in Si or Ge), this method was 0.21 eV off on average, or 17% of the gap (101% at worst), and mostly too high, where guessing mid-gap is 24% off. Any that it didn't find in the gap (8) count as at its edge. That missed our pass mark, since it often mistook the change from one guest to another. As it's run here, 30 levels of 3d metals were 0.19 eV from measured ones on average, or 22% of their mean depth, and mostly too high. Any that it didn't find in the gap (1) count as at its edge. The tests of the method as it's run here weren't blind: the calculation, and our rules for which values count, were refined after results on those cases had been seen, though nothing was fitted to them. With earlier builds and no larger supercell, a blind test passed our mark on 28 levels of Ti to Cu, nearly all in tetrahedral semiconductors, whose depths were 0.18 eV from measured ones on average (21% of the mean depth), though both in gaps of over 3.5 eV were 0.8 eV too high. Formation energies were checked only for 8 interstitial 3d metals in Si, and were 0.43 eV (16%) from measured ones on average, and mostly too low.", "formation_energies": "They are VASP's, all lowered by 0.09 eV, which is our DFT code's difference from it on single points at a charge of +1, each with its own elements. That is because VASP's PAW files here are lighter."}, "values": {"host_band_gap_in_HSE06_eV": 4.53, "stable_charges": [2, 1, 0], "transition_levels": [{"charges": "+2/+1", "above_valence_band_eV": 1.74, "below_conduction_band_eV": 2.79}, {"charges": "+1/0", "above_valence_band_eV": 2.6, "below_conduction_band_eV": 1.93}], "formation_energy_with_fermi_level_at_valence_band_top_eV": {"+2": -3.54, "+1": -1.8, "0": 0.8, "-1": 5.6}, "formation_energy_with_fermi_level_in_mid_gap_eV": 0.47, "growth_for_these_energies": {"chemical_potentials_from_elements_at_0_K_eV": {"V": -2.51, "In": 0.0}, "in_equilibrium_with": ["the phases into which the crystal would decompose, in its place", "elemental In", "solid InN from the Materials Project", "solid VN from the Materials Project"]}, "unpaired_electrons": {"+2": 0, "+1": 1, "0": 2}, "capture_of_a_carrier": {"charge_before": 0, "captures": "hole", "zero_phonon_line_eV": 2.6, "relaxation_energy_eV": 0.77, "mean_phonon_energy_meV": 85, "huang_rhys_factor": 9.0, "classical_barrier_to_nonradiative_capture_eV": 1.1, "emission_peak_if_radiative_eV": 1.83, "emission_width_at_300_K_eV": 0.62}}, "bader_charges": {"method": "Bader's partition of r²SCAN's density in our DFT code, on VASP's structures and spins, in units of e. They are usually much smaller than formal charges.", "by_the_cell's_charge": {"+2": {"guest": 2.03, "atom_that_it_replaces": 1.54, "nearest_neighbours": [{"element": "N", "count": 4, "mean_charge": -2.01, "in_the_perfect_crystal": -2.27}]}, "+1": {"guest": 1.88, "atom_that_it_replaces": 1.54, "nearest_neighbours": [{"element": "N", "count": 4, "mean_charge": -2.16, "in_the_perfect_crystal": -2.27}]}, "0": {"guest": 1.66, "atom_that_it_replaces": 1.54, "nearest_neighbours": [{"element": "N", "count": 4, "mean_charge": -2.29, "in_the_perfect_crystal": -2.27}]}}}, "second_code": {"method": "Our DFT code repeated the stable states in r²SCAN as single points on VASP's structures and spins, with its own PAW files and its own energies of the elements. It then searched each for a lower electronic state, with the spin free and the atoms held. The structures, the band edges, any change in a larger supercell and any hydrogen-like estimate are taken from the first calculation, so those aren't checked.", "levels_above_valence_band": {"(+2/+1)": {"VASP_eV": 1.74, "dft_eV": 1.78, "difference_as_percent_of_the_gap": 0.9}, "(+1/0)": {"VASP_eV": 2.6, "dft_eV": 2.64, "difference_as_percent_of_the_gap": 0.9}}, "formation_energy_from_the_elements_in_mid_gap": {"VASP_eV": -1.95, "dft_eV": -2.05, "difference_as_percent": -4.8}, "search_by_charge": {"+2": "It found no state more than 0.05 eV lower.", "+1": "It found no state more than 0.05 eV lower.", "0": "It found no state more than 0.05 eV lower."}}, "g0w0": {"method": "Our DFT code ran G₀W₀ from r²SCAN, without spin–orbit coupling, on the host's own cell, with a k-mesh of 3×3×3, and on the defect's closed shells, with the supercell's 64 sites and one k-point. A closed shell's quasiparticle gives the level with the atoms held, and our own code corrects that for the cell's size, taking its charge as a point. VASP's energy of the relaxation that follows is added where an electron leaves, and subtracted where one arrives. A level that takes several electrons at once is the mean of its steps. These levels weren't converged in the cell's size or checked against measurements, and a d or f level can depend strongly on the functional from which G₀W₀ starts.", "host's_gap_eV": 5.17, "levels": {"(+2/+1)": {"r²SCAN's_level_as_percent_of_HSE06's_gap": 38, "G₀W₀'s_level_above_its_valence_band_eV": 1.81, "as_percent_of_its_gap": 35, "steps": [{"from_charge": 2, "to_charge": 1, "G₀W₀'s_level_with_the_atoms_held_eV": 2.46, "r²SCAN's_relaxation_energy_eV": 0.64, "change_in_a_larger_supercell_eV": -0.01}]}}}}, "HSE06": {"method": {"name": "HSE06 supercell at one k-point, with the atoms relaxed from where r²SCAN left them after a search in PBEsol, and corrected for its size, with r²SCAN's changes of energy in a larger supercell of 128 atoms", "program": "Our DFT code, after the semilocal runs in VASP 6.6.1, with our own scripts for the search, the relaxations and the size correction", "known_error": "As it's run here, against 45 measured levels of 3d metals on a site (19 in Si or Ge), this method was 0.18 eV off on average, or 16% of the gap (101% at worst), where guessing mid-gap is 24% off. Any that it didn't find in the gap (7) count as at its edge. That missed our pass mark, since it often mistook the change from one guest to another. As it's run here, 30 levels of 3d metals were 0.18 eV from measured ones on average, or 21% of their mean depth. Any that it didn't find in the gap (5) count as at its edge. The tests of the method as it's run here weren't blind: the calculation, and our rules for which values count, were refined after results on those cases had been seen, though nothing was fitted to them."}, "values": {"host_band_gap_eV": 4.54, "stable_charges": [2, 1, 0], "transition_levels": [{"charges": "+2/+1", "above_valence_band_eV": 1.32, "below_conduction_band_eV": 3.22}, {"charges": "+1/0", "above_valence_band_eV": 2.31, "below_conduction_band_eV": 2.23}], "capture_of_a_carrier": {"charge_before": 0, "captures": "hole", "zero_phonon_line_eV": 2.31, "relaxation_energy_eV": 0.77, "mean_phonon_energy_meV": 88, "huang_rhys_factor": 8.8, "classical_barrier_to_nonradiative_capture_eV": 0.76, "emission_peak_if_radiative_eV": 1.53, "emission_width_at_300_K_eV": 0.64}}}, "DD-RSH-CAM": {"method": {"name": "DD-RSH-CAM supercell at one k-point, with the atoms relaxed from where r²SCAN left them after a search in PBEsol, and corrected for its size, with r²SCAN's changes of energy in a larger supercell of 128 atoms", "program": "Our DFT code, after the semilocal runs in VASP 6.6.1, with our own scripts for the search, the relaxations and the size correction", "known_error": "As it's run here, against 42 measured levels of 3d metals on a site (19 in Si or Ge), this method was 0.23 eV off on average, or 19% of the gap (89% at worst), where guessing mid-gap is 24% off. Any that it didn't find in the gap (7) count as at its edge. That missed our pass mark, since it often mistook the change from one guest to another. It gave no value for 3 more. As it's run here, 27 levels of 3d metals were 0.44 eV from measured ones on average, or 51% of their mean depth. We count that as a miss. Any that it didn't find in the gap (7) count as at its edge. It gave no value for 3 more, which may be the harder ones. The tests of the method as it's run here weren't blind: the calculation, and our rules for which values count, were refined after results on those cases had been seen, though nothing was fitted to them."}, "values": {"host_band_gap_eV": 5.22, "stable_charges": [2, 1, 0], "transition_levels": [{"charges": "+2/+1", "above_valence_band_eV": 1.35, "below_conduction_band_eV": 3.86}, {"charges": "+1/0", "above_valence_band_eV": 2.34, "below_conduction_band_eV": 2.88}], "capture_of_a_carrier": {"charge_before": 1, "captures": "electron", "zero_phonon_line_eV": 2.88, "relaxation_energy_eV": 0.91, "mean_phonon_energy_meV": 97, "huang_rhys_factor": 9.4, "classical_barrier_to_nonradiative_capture_eV": 1.07, "emission_peak_if_radiative_eV": 1.97, "emission_width_at_300_K_eV": 0.71}}}}, "agreement": "The functionals r²SCAN, HSE06 and DD-RSH-CAM agree that this defect can turn positive (a donor level), and that it is stable at a charge of +2, +1 and 0. A level counts here however deep it is, and needn't dope the crystal. Of the levels that can be compared, (+2/+1) differs most: r²SCAN, HSE06 and DD-RSH-CAM put it 38%, 29% and 26% of the way up their gaps, and differ by 12% of the gap. These results aren't independent: the hybrids start from r²SCAN's structures and spins, or from each other's, and try no other charge, and r²SCAN takes HSE06's band edges.", "formation_energy_from_the_elements_in_mid_gap": {"about": "The guest comes from its element at 0 K, and any atom that it replaces returns to its own, so no compound limits their chemical potentials. The Fermi level is in the middle of HSE06's gap, and each method has its own lowest charge there. The elements have r²SCAN's structures and magnetic orders in each method, but for weak moments and moves worth under 0.05 eV, and any change that r²SCAN found in a larger supercell is added in each. Unless it's noted otherwise, the r²SCAN and rev-vdW-DF2 values are VASP's, shifted by our DFT code's difference from it on single points in r²SCAN. The HSE06 value comes from the same code and supercells as its levels, with no dispersion forces. The rev-vdW-DF2 value comes from single points in VASP on r²SCAN's structures and spins, at each charge within 0.5 eV of the lowest in r²SCAN. HSE06's and rev-vdW-DF2's formation energies haven't been checked against measurements. HSE06's value rests on elemental V, and a hybrid is poorly suited to a metal with partly filled d bands.", "r²SCAN": {"program": "VASP, shifted towards our DFT code", "charge": 1, "energy_eV": -2.05}, "HSE06": {"program": "our DFT code", "charge": 1, "energy_eV": -2.51, "by_charge_with_fermi_level_at_valence_band_top_eV": {"+2": -6.1, "+1": -4.78, "0": -2.48}}, "rev-vdW-DF2": {"program": "VASP, shifted towards our DFT code", "charge": 1, "energy_eV": -1.89}, "agreement": {"on_the_sign": "they agree", "spread_eV": 0.62, "spread_as_percent_of_the_mean_size": 29}}, "explaining_quantities": {"about": "These are for the first supercell, and the charges that came out stable, except those whose energy is only an estimate. Each functional relaxes from the last one's structure, and stops once it's predicted to gain under 8 meV more (16 in r²SCAN, after its first step), so distances may be a few hundredths of an Å off its own minimum, or still the last one's. One k-point can split bonds that should be equal, by as much as 6% for a soft centre in a narrow gap, and so a splitting of that size doesn't show a real distortion. A guest's move off its site may be false too. Orbitals are Kohn–Sham ones at the supercell's one k-point, which misses the band edges, and count from that functional's own valence-band top with no correction for the cell's charge, so they aren't transition levels. The nearest atoms needn't all be bonded.", "host_band_edges_on_r²SCAN's_structure_with_the_mean_potentials_aligned": {"r²SCAN": {"valence_band_top_eV": 0.0, "conduction_band_bottom_eV": 3.81}, "HSE06": {"valence_band_top_eV": -0.63, "conduction_band_bottom_eV": 3.9}}, "host_static_permittivity_in_r²SCAN_principal_values": [8.3, 8.3, 9.5], "r²SCAN": {"moments_and_shares": "within VASP's atomic spheres", "nearest_atoms_of_the_replaced_atom_Å": {"N": [2.08, 2.08, 2.09, 2.11]}, "by_charge": {"+2": {"nearest_atoms_Å": {"N": [1.84, 1.84, 1.84, 1.85]}, "guest_off_its_site_Å": 0.02, "largest_move_of_a_host_atom_Å": 0.28, "the_cell's_moment_μB": 0, "highest_filled_orbital": {"eV": -0.23, "percent_on_the_guest": 0}, "lowest_empty_orbital": {"eV": 1.95, "percent_on_the_guest": 83}}, "+1": {"nearest_atoms_Å": {"N": [1.89, 1.89, 1.91, 1.93]}, "guest_off_its_site_Å": 0.04, "largest_move_of_a_host_atom_Å": 0.22, "the_cell's_moment_μB": 1, "moment_on_the_guest_μB": 0.96, "highest_filled_orbital": {"eV": 1.62, "percent_on_the_guest": 83}, "lowest_empty_orbital": {"eV": 2.21, "percent_on_the_guest": 85}}, "0": {"nearest_atoms_Å": {"N": [1.97, 1.97, 1.98, 2.02]}, "guest_off_its_site_Å": 0.04, "largest_move_of_a_host_atom_Å": 0.13, "the_cell's_moment_μB": 2, "moment_on_the_guest_μB": 1.8, "highest_filled_orbital": {"eV": 2.22, "percent_on_the_guest": 85}, "lowest_empty_orbital": {"eV": 4.06, "percent_on_the_guest": 76}}}}, "HSE06": {"moments_and_shares": "Hirshfeld's and Voronoi's, in our DFT code", "nearest_atoms_of_the_replaced_atom_Å": {"N": [2.08, 2.08, 2.08, 2.11]}, "by_charge": {"+2": {"nearest_atoms_Å": {"N": [1.8, 1.8, 1.81, 1.82]}, "guest_off_its_site_Å": 0.02, "largest_move_of_a_host_atom_Å": 0.31, "the_cell's_moment_μB": 0, "highest_filled_orbital": {"eV": -0.24, "percent_on_the_guest": 0}, "lowest_empty_orbital": {"eV": 3.22, "percent_on_the_guest": 68}}, "+1": {"nearest_atoms_Å": {"N": [1.86, 1.87, 1.89, 1.9]}, "guest_off_its_site_Å": 0.04, "largest_move_of_a_host_atom_Å": 0.24, "the_cell's_moment_μB": 1, "moment_on_the_guest_μB": 0.91, "highest_filled_orbital": {"eV": 0.89, "percent_on_the_guest": 60}, "lowest_empty_orbital": {"eV": 3.65, "percent_on_the_guest": 72}}, "0": {"nearest_atoms_Å": {"N": [1.95, 1.95, 1.96, 2.0]}, "guest_off_its_site_Å": 0.04, "largest_move_of_a_host_atom_Å": 0.14, "the_cell's_moment_μB": 2, "moment_on_the_guest_μB": 1.76, "highest_filled_orbital": {"eV": 1.6, "percent_on_the_guest": 69}, "lowest_empty_orbital": {"eV": 5.17, "percent_on_the_guest": 43}}}}, "DD-RSH-CAM": {"moments_and_shares": "Hirshfeld's and Voronoi's, in our DFT code", "nearest_atoms_of_the_replaced_atom_Å": {"N": [2.08, 2.08, 2.08, 2.11]}, "by_charge": {"+2": {"nearest_atoms_Å": {"N": [1.8, 1.8, 1.8, 1.81]}, "guest_off_its_site_Å": 0.02, "largest_move_of_a_host_atom_Å": 0.31, "the_cell's_moment_μB": 0, "highest_filled_orbital": {"eV": -0.24, "percent_on_the_guest": 0}, "lowest_empty_orbital": {"eV": 4.49, "percent_on_the_guest": 67}}, "+1": {"nearest_atoms_Å": {"N": [1.86, 1.86, 1.88, 1.9]}, "guest_off_its_site_Å": 0.04, "largest_move_of_a_host_atom_Å": 0.24, "the_cell's_moment_μB": 1, "moment_on_the_guest_μB": 0.95, "highest_filled_orbital": {"eV": 0.01, "percent_on_the_guest": 32}, "lowest_empty_orbital": {"eV": 4.87, "percent_on_the_guest": 70}}, "0": {"nearest_atoms_Å": {"N": [1.95, 1.95, 1.96, 2.0]}, "guest_off_its_site_Å": 0.04, "largest_move_of_a_host_atom_Å": 0.14, "the_cell's_moment_μB": 2, "moment_on_the_guest_μB": 1.79, "highest_filled_orbital": {"eV": 0.58, "percent_on_the_guest": 52}, "lowest_empty_orbital": {"eV": 6.19, "percent_on_the_guest": 20}}}}}, "structure": {"host": {"relaxed_in": "r²SCAN", "relaxed_by": "our DFT code", "cell": {"a": 10.17, "b": 6.315, "c": 7.464, "beta": 132.77}, "sites": [["In", "2a", 0, 0, 0], ["Al", "2a", 0.0872, 0, 0.6678], ["Al", "2a", 0.5008, 0, 0.0076], ["Al", "2a", 0.5767, 0, 0.6676], ["Al", "4b", 0.2497, 0.2528, 0.5039], ["Al", "4b", 0.3373, 0.2498, 0.1753], ["N", "2a", 0.2086, 0, 0.0022], ["N", "2a", 0.277, 0, 0.6695], ["N", "2a", 0.6919, 0, 0.0059], ["N", "2a", 0.7506, 0, 0.6437], ["N", "4b", 0.0273, 0.2674, 0.1858], ["N", "4b", 0.439, 0.2528, 0.5054]], "starting_structure": "an ordered model of a disordered alloy, made by putting other elements into a structure from the Materials Project or the Crystallography Open Database and relaxing it with the learned potential PET-OMat"}, "defect_in_r²SCAN": {"supercell_vectors_Å": [[-5.07, 6.315, 5.478], [5.07, 6.315, -5.478], [-5.1, 6.315, -5.481]], "the_16_nearest_atoms_from_the_guest_by_charge_Å": {"+2": [["N", -0.57, 1.5, 0.89], ["N", -0.57, -1.5, 0.89], ["N", -0.63, 0.0, -1.73], ["N", 1.85, 0.0, 0.0], ["Al", 2.51, 1.61, 0.96], ["Al", 2.51, -1.62, 0.97], ["Al", -2.57, 1.55, 0.93], ["Al", 0.01, 1.6, -2.71], ["Al", -2.57, -1.56, 0.93], ["Al", 0.01, -1.61, -2.71], ["Al", 2.54, 0.0, -1.88], ["Al", 0.01, 3.17, -0.02], ["Al", 0.01, -3.18, -0.02], ["Al", 0.02, 1.56, 2.77], ["N", -3.18, 0.0, 0.02], ["Al", 0.02, -1.56, 2.77]], "+1": [["N", -0.56, 1.57, 0.89], ["N", -0.56, -1.57, 0.89], ["N", -0.65, 0.0, -1.8], ["N", 1.93, 0.0, 0.01], ["Al", -2.52, 1.56, 0.92], ["Al", -2.52, -1.56, 0.92], ["Al", 2.53, 1.59, 0.95], ["Al", 2.53, -1.59, 0.95], ["Al", 0.02, 1.57, -2.72], ["Al", 0.02, -1.57, -2.72], ["Al", 2.55, 0.0, -1.84], ["N", -3.15, 0.0, 0.01], ["Al", 0.03, 1.57, 2.74], ["Al", 0.03, -1.57, 2.74], ["Al", 0.03, -3.17, -0.02], ["Al", 0.03, 3.17, -0.02]], "0": [["N", -0.59, 1.62, 0.96], ["N", -0.59, -1.62, 0.96], ["N", -0.65, 0.0, -1.87], ["N", 2.02, 0.0, 0.01], ["Al", -2.5, 1.57, 0.94], ["Al", -2.5, -1.57, 0.94], ["Al", 0.01, -1.56, -2.71], ["Al", 0.01, 1.56, -2.71], ["Al", 2.53, 1.57, 0.95], ["Al", 2.53, -1.57, 0.95], ["N", -3.13, 0.0, 0.02], ["Al", 2.56, 0.0, -1.81], ["Al", -2.57, 0.0, -1.82], ["Al", 0.01, -3.15, 0.02], ["Al", 0.01, 3.15, 0.02], ["Al", 0.03, 1.58, 2.75]]}}}, "notes": {"on all the methods": ["Charges from +2 to −2 were calculated, in a supercell of 64 atoms whose images lie 9.8 Å apart. There, at one mean-value k-point, away from Γ, VASP relaxed 47 defect structures with PBEsol, and then, with r²SCAN, the best at each charge that the defect held. A relaxation stops, often at its first step in the second functional, once it is predicted to gain under 4 meV more in the first or 8 meV in the second (16 after its first step), and that gain is counted. One that runs out of steps may have up to 50 meV left. The size correction (after Kumagai and Oba) uses a static permittivity of 8.3 to 9.5 by axis. Of the structures in PBEsol, 16 began from random distortions, at charges of +2, +1, 0 and −1. Where PBEsol left other forms near the best there, the lowest few were relaxed in r²SCAN too. That stage found no clearly lower state that is counted.", "Only the nearest neighbours are listed, so longer bonds may be left out.", "Every value leaves out spin–orbit coupling, which in r²SCAN hardly changes the host's gap.", "The host was relaxed with its symmetry kept. On a coarser k-mesh that both codes took, VASP's gap with the supercell's PAW files differs from our DFT code's in HSE06 by −0.011 eV (−0.2%), and in DD-RSH-CAM by −0.041 eV (−0.8%). The conduction-band bottom is set by our DFT code's gap, so depths below it from VASP's cells would change by as much against VASP's own.", "DD-RSH-CAM's share of exact exchange comes from the electronic permittivity in r²SCAN, and wasn't made self-consistent. Fitted to the screening in the random-phase approximation on r²SCAN's bands, its inverse range is 1.43 Å⁻¹.", "The search can still miss a lower structure. In 91 settled defects of a random sample, twelve further random starting structures at each charge that they held lowered the least energy at some Fermi level by over 0.1 eV in 11, in r²SCAN's first supercell. The median of those falls was 0.4 eV (17% of the gap), and the largest 1.9 eV. Counting unstable charges too, 27 of 424 states fell by over 0.1 eV. This record's values include no such further random structures.", "To scale any error here, 0.1 eV is 2.2% of this crystal's gap in HSE06. The tests and other runs of ours that the methods' notes cite mostly used earlier builds of the programs."], "on r²SCAN": ["Aligned by the mean electrostatic potential, HSE06's valence-band top lies 0.63 eV below r²SCAN's, and its conduction-band bottom 0.09 eV above r²SCAN's, whose gap is 3.81 eV with the supercell's settings. Unless it is said below, a deep level stays put while those edges move, so its depth changes by that edge's shift.", "With r²SCAN, VASP also relaxed the states that are stable or nearly so in a larger supercell, of 128 atoms whose images lie 12.0 Å apart, and corrected them likewise. That changed their energies by +0.06 eV at +2, +0.05 eV at +1, +0.03 eV at 0 and +0.05 eV at −1. The results include those changes, while the structures and the relaxation that follows a capture are the first cell's. Any other charge takes the change of the nearest one that was repeated. Counting from the valence-band top, the first cell alone gave (+2/+1) at 1.75 eV; (+1/0) at 2.62 eV.", "No negative state was found to be stable in the gap (though the crossing (0/−1) lies only 0.27 eV inside the conduction band).", "At a charge of +2, it has 4 N at 1.84 Å, where In had 4 N at 2.08 to 2.11 Å. At a charge of +1, with one unpaired electron and 92% of the atoms' spin on one V, it has 4 N at 1.89 to 1.93 Å, where In had 4 N at 2.08 to 2.11 Å. At a charge of 0, with two unpaired electrons and 96% of the atoms' spin on one V, it has 4 N at 1.97 to 2.02 Å, where In had 4 N at 2.08 to 2.11 Å.", "By these energies the crystal can't form from N₂ at 1000 K and 1 bar (−1.03 eV for N), so, of the growths that its competing phases allow, the one that needs the least of that gas is taken, whether or not it is the best. These energies put the crystal 45 meV per atom above its competing phases of other formulas, so it is taken as level with them, which narrows the chemical potentials' range or fixes them.", "At a charge of 0 the defect can capture a hole from the valence-band top, which frees 2.60 eV. The atoms then move, by 0.9 amu^½ Å in mass-weighted distance, and give 0.77 eV to phonons, so the emission peaks at 1.83 eV. Of that relaxation, 0.23 eV is the correction for the cell's size, mostly for the ions' polarisation beyond it. The motion and its forces are only those within the cell. By the forces that set off that motion, the phonons' mean energy is 85 meV, and so the Huang–Rhys factor is 9.0. That makes the band 0.60 eV wide at half its height in the cold, and 0.62 eV at 300 K. The two states' parabolas cross 1.1 eV up, which is the classical barrier to capture without light. Any error in HSE06's gap passes into these energies. Stiff modes rule the phonons' mean energy, so the Huang–Rhys factor is a lower bound. This isn't the light of a transition within V's own d or f shells, which wasn't calculated. In our tests of an earlier version of this method in GaN, emission peaks were 0.15 to 0.9 eV too low, or 4 to 26% of its gap.", "Where V has a partly filled d or f shell, its levels are less sure, since r²SCAN misplaces such a shell.", "With the Fermi level at the valence-band top, the formation energy is 10.98 eV at a charge of −2. By these runs that charge is never stable, and in a larger cell the defect may not keep it.", "With the Fermi level less than 1.80 eV above the valence-band top its energy is below zero, so it would form until it had pushed the Fermi level back.", "HSE06 often makes so wide a gap too narrow, by a few tenths of an eV or, in the widest, by over 2 eV, so levels may lie further from one edge or both than is given, and one just inside the true gap may be missed. The edges' error also passes into the formation energies of charged states, and of those with a shallow or localised carrier.", "The chemical potentials rest on energies at 0 K in r²SCAN, by our DFT code, of the elements, the host and any competing phases, each relaxed within its symmetry and searched for lower magnetic states in small cells. Those phases were picked from lists of known and predicted crystals by earlier calculations and learned potentials' estimates, so one may have been missed. Unmeasured cells that seem to be only the host with a little of the guest weren't counted."], "on HSE06": ["Our DFT code then relaxed the perfect cell and five of the defect's structures in HSE06, on the same lattice. The perfect cell's atoms moved by up to 0.01 Å, which gained 0.01 eV, and the defect's structures were given the same moves beforehand. The valence-band top and the gap of 4.54 eV are HSE06's by our DFT code for the crystal's own cell, whose atoms were relaxed likewise, but on a k-mesh and with its symmetry kept. That widened the gap by 0.01 eV.", "At each structure's end our DFT code searched for a lower electronic state, with the net spin free. The atoms were held in that search, so it can miss a state that is lower only once they have moved. For the states that count it found none more than 0.03 eV lower.", "With r²SCAN, VASP also relaxed the states that are stable or nearly so in a larger supercell, of 128 atoms whose images lie 12.0 Å apart, and corrected them likewise. That changed their energies by +0.06 eV at +2, +0.05 eV at +1, +0.03 eV at 0 and +0.05 eV at −1. HSE06 wasn't run in that cell, and its energies at those charges are given the same changes. Any other charge takes the change of the nearest one that was repeated.", "As the Fermi level rises through the gap, the defect's charge goes from +2 to +1, then 0. (+2/+1) lies 1.32 eV above the valence-band top and 3.22 eV below the conduction-band bottom. (+1/0) lies 2.31 eV above the valence-band top and 2.23 eV below the conduction-band bottom. No negative state was found to be stable in the gap (though the crossing (0/−1) lies only 0.15 eV inside the conduction band).", "Counting from the valence-band top, the study from r²SCAN's energies, in HSE06's gap of 4.53 eV on r²SCAN's structure, has (+2/+1) at 1.74 eV; (+1/0) at 2.60 eV.", "At a charge of +2, it has 4 N at 1.81 Å, where In had 4 N at 2.07 to 2.10 Å. At a charge of +1, with one unpaired electron and 91% of the atoms' spin on one V, it has 4 N at 1.86 to 1.90 Å, where In had 4 N at 2.07 to 2.10 Å. At a charge of 0, with two unpaired electrons and 88% of the atoms' spin on one V, it has 4 N at 1.95 to 2.00 Å, where In had 4 N at 2.07 to 2.10 Å.", "The defect's own relaxation in HSE06 gained 0.04 eV at +2, 0.03 eV at +1, 0.01 eV at 0, 0.01 eV at −1 and 0.01 eV at −2.", "At a charge of 0 the defect can capture a hole from the valence-band top, which frees 2.31 eV. The atoms then move, by 0.9 amu^½ Å in mass-weighted distance, and give 0.77 eV to phonons, so the emission peaks at 1.53 eV. Of that relaxation, 0.24 eV is the correction for the cell's size, mostly for the ions' polarisation beyond it. The motion and its forces are only those within the cell. By the forces that set off that motion, the phonons' mean energy is 88 meV, and so the Huang–Rhys factor is 8.8. That makes the band 0.62 eV wide at half its height in the cold, and 0.64 eV at 300 K. The two states' parabolas cross 0.76 eV up, which is the classical barrier to capture without light. Any error in HSE06's gap passes into these energies. Stiff modes rule the phonons' mean energy, so the Huang–Rhys factor is a lower bound. This isn't the light of a transition within V's own d or f shells, which wasn't calculated. This hybrid's light, as it's calculated here, wasn't checked against measurement.", "Where V has a partly filled d or f shell, its levels are less sure, since its starting structures and spins come from semilocal functionals, and a hybrid too can misplace such a shell.", "HSE06 often makes so wide a gap too narrow, by a few tenths of an eV or, in the widest, by over 2 eV, so levels may lie further from one edge or both than is given, and one just inside the true gap may be missed."], "on DD-RSH-CAM": ["Our DFT code then relaxed the perfect cell and five of the defect's structures in DD-RSH-CAM, on the same lattice. The perfect cell's atoms moved by up to 0.01 Å, which gained 0.01 eV, and the defect's structures were given the same moves beforehand. The valence-band top and the gap of 5.22 eV are DD-RSH-CAM's by our DFT code for the crystal's own cell, whose atoms were relaxed likewise, but on a k-mesh and with its symmetry kept. That widened the gap by 0.01 eV. DD-RSH-CAM's share of exact exchange falls from 100% at short range to 22% at long range, which is the inverse of the crystal's electronic permittivity, and is half way between at 0.3 Å.", "At each structure's end our DFT code searched for a lower electronic state, with the net spin free. The atoms were held in that search, so it can miss a state that is lower only once they have moved. For the states that count it found none more than 0.03 eV lower.", "With r²SCAN, VASP also relaxed the states that are stable or nearly so in a larger supercell, of 128 atoms whose images lie 12.0 Å apart, and corrected them likewise. That changed their energies by +0.06 eV at +2, +0.05 eV at +1, +0.03 eV at 0 and +0.05 eV at −1. DD-RSH-CAM wasn't run in that cell, and its energies at those charges are given the same changes. Any other charge takes the change of the nearest one that was repeated.", "As the Fermi level rises through the gap, the defect's charge goes from +2 to +1, then 0. (+2/+1) lies 1.35 eV above the valence-band top and 3.86 eV below the conduction-band bottom. (+1/0) lies 2.34 eV above the valence-band top and 2.88 eV below the conduction-band bottom. No negative state was found to be stable in the gap (though −1 misses by under 0.01 eV).", "Counting from the valence-band top, the study from r²SCAN's energies, in HSE06's gap of 4.5 eV, has (+2/+1) at 1.74 eV; (+1/0) at 2.60 eV. That puts (+2/+1) 2.79 eV and (+1/0) 1.93 eV below HSE06's conduction-band bottom.", "At a charge of +2, it has 4 N at 1.80 Å, where In had 4 N at 2.07 to 2.11 Å. At a charge of +1, with one unpaired electron and 93% of the atoms' spin on one V, it has 4 N at 1.86 to 1.90 Å, where In had 4 N at 2.07 to 2.11 Å. At a charge of 0, with two unpaired electrons and 90% of the atoms' spin on one V, it has 4 N at 1.95 to 2.00 Å, where In had 4 N at 2.07 to 2.11 Å.", "The defect's own relaxation in DD-RSH-CAM gained 0.09 eV at +2, 0.04 eV at +1, 0.01 eV at 0, 0.03 eV at −1 and 0.01 eV at −2.", "At a charge of +1 the defect can capture an electron from the conduction-band bottom, which frees 2.88 eV. The atoms then move, by 0.9 amu^½ Å in mass-weighted distance, and give 0.91 eV to phonons, so the emission peaks at 1.97 eV. Of that relaxation, 0.24 eV is the correction for the cell's size, mostly for the ions' polarisation beyond it. The motion and its forces are only those within the cell. By the forces that set off that motion, the phonons' mean energy is 97 meV, and so the Huang–Rhys factor is 9.4. That makes the band 0.70 eV wide at half its height in the cold, and 0.71 eV at 300 K. The two states' parabolas cross 1.1 eV up, which is the classical barrier to capture without light. Any error in DD-RSH-CAM's gap passes into these energies. Stiff modes rule the phonons' mean energy, so the Huang–Rhys factor is a lower bound. This isn't the light of a transition within V's own d or f shells, which wasn't calculated. This hybrid's light, as it's calculated here, wasn't checked against measurement.", "Where V has a partly filled d or f shell, its levels are less sure, since its starting structures and spins come from semilocal functionals, and a hybrid too can misplace such a shell."]}, "run_times": ["HSE06 single point, with a search for lower states, in our DFT code, 2 runs (64 atoms): 89 to 646 s each on 8 vCPUs (AMD EPYC, Intel Xeon).", "HSE06 relaxation, with a search for lower states, in our DFT code, 6 runs (64 atoms): 68 to 611 s each on 8 vCPUs (AMD EPYC, Intel Xeon).", "HSE06 band edges of the host in our DFT code (16 atoms): 20 s on 16 vCPUs (AMD EPYC).", "HSE06 relaxation of the host's own cell in our DFT code (16 atoms): 82 s on 8 vCPUs (Intel Xeon).", "HSE06 band edges of the host in our DFT code (16 atoms): 69 s on 8 vCPUs (Intel Xeon).", "DD-RSH-CAM single point, with a search for lower states, in our DFT code, 2 runs (64 atoms): 201 to 277 s each on 8 vCPUs (AMD EPYC, Intel Xeon).", "DD-RSH-CAM relaxation, with a search for lower states, in our DFT code, 6 runs (64 atoms): 85 to 1,084 s each on 8 vCPUs (AMD EPYC, Intel Xeon).", "DD-RSH-CAM band edges of the host in our DFT code (16 atoms): 29 s on 16 vCPUs (AMD EPYC).", "DD-RSH-CAM relaxation of the host's own cell in our DFT code (16 atoms): 123 s on 8 vCPUs (Intel Xeon).", "DD-RSH-CAM band edges of the host in our DFT code (16 atoms): 55 s on 8 vCPUs (Intel Xeon).", "HSE06 single point of a reference in our DFT code, 2 runs (1 atoms): 24 to 29 s each on 8 vCPUs (AMD EPYC).", "r²SCAN single point, with a search for lower states, in our DFT code, 4 runs (64 atoms): 17 to 142 s each on 8 vCPUs (AMD EPYC, Intel Xeon).", "r²SCAN single point of a reference in our DFT code, 2 runs (1 atoms): 5 s each on 8 vCPUs (AMD EPYC, Intel Xeon).", "G₀W₀ of the host in our DFT code (16 atoms): 14 s on 16 vCPUs (AMD EPYC).", "G₀W₀ of a doped supercell in our DFT code (64 atoms): 60 s on 16 vCPUs (Intel Xeon)."]}